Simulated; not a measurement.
{"formula": "Cs2HgCl4", "space_group": "Pnma", "property": "the elastic constants, and the bulk, shear and Young's moduli", "method": {"name": "small strains, starting from the crystal as relaxed in optB88-vdW", "program": "VASP 6.6.1", "run_in": "optB88-vdW", "as_run": ["VASP strained the relaxed crystal, in optB88-vdW."], "by_quantity": ["bulk modulus: optB88-vdW, Hill's mean"], "in_general": "The cell is strained slightly along each independent direction, its atoms are relaxed, and the elastic constants are read from the stresses, in the ground state's own method and magnetic order. The moduli are Hill's means for a dense polycrystal at 0 K. They say how a perfect crystal gives at first, and nothing of when it yields or breaks. Our DFT code, VASP or ABINIT gives the forces and stresses, and our own scripts fit the constants to them. Outside our DFT code they also relax the atoms, and they correct VASP's stress for its cutoff."}, "notes": ["VASP strained the relaxed crystal, in optB88-vdW."], "caution": "Some of these results are doubtful; see the notes after them.", "structure": {"cell": {"a": 9.926, "b": 7.476, "c": 13.172}, "sites": [["Cs", "4c", 0.0204, 0.25, 0.17], ["Cs", "4c", 0.3845, 0.25, 0.9142], ["Hg", "4c", 0.2873, 0.25, 0.5789], ["Cl", "4c", 0.0365, 0.25, 0.9007], ["Cl", "4c", 0.1794, 0.25, 0.4024], ["Cl", "8d", 0.1704, 0.5191, 0.6544]], "relaxed_in": "optB88-vdW", "starting_structure": "a calculated one from the Materials Project"}, "values": {"bulk_modulus_in_GPa": 14, "shear_modulus_in_GPa": 4, "Young's_modulus_in_GPa": 10}, "notes_on_the_results": {"notes": ["Elastic constants in GPa (atoms relaxed under strains of about 1%, x along a and y in the plane of a and b): C₁₁ = 35.9, C₁₂ = 9.4, C₁₃ = 7.9, C₂₂ = 22.1, C₂₃ = 9.2, C₃₃ = 16.3, C₄₄ = 1.1, C₅₅ = 4.7, C₆₆ = 1.6.", "A polycrystal, by Hill's mean: bulk modulus 13.5 GPa, shear modulus 3.6 GPa, Young's modulus 9.9 GPa, Poisson's ratio 0.38. The crystal is so anisotropic that the mean is only a rough guide, since Reuss's and Voigt's bounds put the shear modulus between 2.5 and 4.7 GPa."]}, "run_times": {"this_calculation": ["The learned potential PET-OMat, finite-difference Hessian to precondition DFT's relaxation, 7 runs (28 atoms): 14 to 19 s each on 4 vCPUs (AMD EPYC), summing to 2.0 min.", "VASP, optB88-vdW relaxation in a fixed cell for the elastic constants, 7 runs (28 atoms, 24 k-points): from 8.6 min (2 steps) to 24 min (5 steps) on 32 vCPUs, summing to 2.0 h.", "Together these used 65 vCPU-hours."]}}